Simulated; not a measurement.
{"formula": "SrPO3F", "space_group": "P2_1/c", "property": "surface energy and band edges", "of": {"face": "(0 1 0)", "termination": "O, with O at 0.80 Å beneath it as cut"}, "method": {"name": "r²SCAN on a slab, with HSE06 for the band edges that are marked so", "program": "dft", "known_error": "In our tests on ten faces, ionisation energies were on average 0.4 eV off in HSE06 and 0.8 in r²SCAN, and up to 1.1 and 1.7 too low (MgO), and seven faces' affinities 0.3 and 0.4 eV off on average, and up to 0.9 and 1.2; the surface energy is untested."}, "notes": ["The band edges are the crystal's own, and leave out the face's states in the gap.", "The cut isn't flat, but goes round some atoms.", "The cut breaks 13.1 Sr–O (2.52 to 2.56 Å) bonds per nm², for the two new faces together.", "The slab is bare and stoichiometric. A learned potential (PET-OMat) chose its cut and starting positions, from which r²SCAN relaxed it, with its middle held. A reconstruction may have been missed.", "The remaining notes are on the crystal's structure and ground state.", "The gap in r²SCAN is typically 20 to 30% too narrow, by our tests."], "caution": "Some of these results are doubtful; see the notes after them.", "structure": {"cell": {"a": 6.707, "b": 7.118, "c": 8.724, "beta": 128.26}, "sites": [["Sr", "4e", 0.1651, 0.1376, 0.271], ["P", "4e", 0.2839, 0.6451, 0.1799], ["O", "4e", 0.1152, 0.6831, 0.6172], ["O", "4e", 0.1985, 0.0136, 0.741], ["O", "4e", 0.3529, 0.5994, 0.0494], ["F", "4e", 0.4419, 0.2042, 0.1224]], "relaxed_in": "r²SCAN", "starting_structure": "a calculated one from the Materials Cloud three-dimensional crystals database, as copied in the data set Massive Atomic Diversity", "slab": {"atoms": 72, "thickness_A": 21.4, "surface_cell": {"a": 6.71, "b": 6.97, "gamma": 79.2}}}, "values": {"surface_energy_J_per_m2": 0.52, "ionisation_energy_eV": 7.71, "electron_affinity_eV": 1.39, "ionisation_energy_hse06_eV": 8.57, "electron_affinity_hse06_eV": 1.13, "gap_at_face_eV": 5.79, "filled_surface_states_above_valence_top_eV": 0.52, "tensile_surface_stress_averaged_over_directions_N_per_m": 0.7, "outer_atoms_move_out_from_slab_middle_A": {"O": -0.11}}, "ground_state": {"method": "r²SCAN", "program": "dft", "energy_above_hull_meV_per_atom": 0, "magnetic_order": "none"}, "notes_on_the_results": {"notes": ["The gap is wider than any in our tests, so the band edges may be off by more than in those."]}, "run_times": {"this_property": ["The learned potential PET-OMat, first guess at the structure, which DFT may not use (24 atoms): 15 s on 4 vCPUs (AMD EPYC).", "The learned potential PET-OMat, screening and relaxations of candidate slabs, 3 runs (at most 128 atoms): from 3.2 min (1 face) to 15 min (15 faces) on 16 vCPUs, summing to 23 min.", "r²SCAN relaxation in a fixed cell, 8 runs (cell with vacuum): from 23 s (72 atoms, 9 k-points, 6 steps) to 3.2 min (192 atoms, 3 k-points, 7 steps) on 16 vCPUs, summing to 11 min.", "r²SCAN single point, 11 runs (cell with vacuum): from 9 s (48 atoms, 9 k-points) to 1.9 min (192 atoms, 3 k-points) on 16 vCPUs, summing to 7.6 min.", "r²SCAN single point, 3 runs (24 atoms): from 14 s (33 k-points) to 17 s (36 k-points) on 4 vCPUs (Intel Xeon), summing to 47 s.", "r²SCAN single point with band energies, 4 runs (cell with vacuum): from 28 s (72 atoms, 9 k-points, bands at 20 k-points) to 4.2 min (192 atoms, 3 k-points, bands at 11 k-points) on 16 vCPUs (AMD EPYC), summing to 7.6 min.", "r²SCAN single point with band energies (24 atoms, 3×3×3 k-mesh, bands at 1 k-point): 12 s on 4 vCPUs (Intel Xeon).", "HSE06 single point with band energies (24 atoms, 3×3×3 k-mesh, bands at 1 k-point): 9 s on 16 vCPUs (AMD EPYC).", "HSE06 single point, 3 runs (cell with vacuum): from 17 s (48 atoms, 4 k-points) to 1.8 min (120 atoms, 2 k-points) on 16 vCPUs (AMD EPYC), summing to 2.4 min.", "Together these used 14 vCPU-hours.", "These runs were for 4 cuts of its faces together."]}}